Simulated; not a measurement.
{"formula": "KClO4", "space_group": "F-43m", "property": "orbital make-up of the electronic states", "method": {"name": "r²SCAN, with Löwdin's projections of the states", "program": "our DFT code", "known_error": "In our tests on 61 crystals, our DFT code and VASP agreed within 0.05 eV on a centre and 1 point on a share nine times in ten, but another choice of orbitals often changes a share by 10 to 60% of itself, and typically moves a centre by 0.1 eV, or by 0.3 for an early metal's d and 0.7 for a metal's p."}, "notes": ["Our DFT code projects the states on free atoms' orbitals, made orthogonal by Löwdin's method, and our own script averages over energy, so counts and shares are approximate.", "A shell's centre is the mean energy of the middle 80% of its filled states, over all its element's atoms, and its marks are the means around their 10% and 90% points. Its count includes its share of the bonds, so a formally empty shell has one too.", "What a shell has below the lowest energy that is counted, as in the 2s bands of N, O and F, is left out, so its count can be short.", "Energies are from the valence-band top, and states are counted down to −12 eV, or −17 for K 3p. A shell may have gaps between its marks, so its centre is a mean and needn't be a level. Weight in a distant band can pull a mark far out, and the centre too.", "The shares of the highest filled and the lowest empty state are means over any states that are degenerate with them. Those within 0.3 eV can differ, since a flatter band nearby can outweigh that state.", "The remaining notes are on the crystal's structure and ground state.", "A real form can lie above another if it is made at high pressure or temperature. DFT can also misrank two forms, as r²SCAN puts rutile above anatase, and hcp Co above bcc.", "The gap in r²SCAN is typically 20 to 30% too narrow, by our tests."], "caution": "Some of these results are doubtful; see the notes after them.", "structure": {"cell": {"a": 7.459}, "sites": [["K", "4a", 0, 0, 0], ["Cl", "4b", 0.5, 0.5, 0.5], ["O", "16e", 0.3877, 0.3877, 0.3877]], "relaxed_in": "r²SCAN", "starting_structure": "a calculated one from the Materials Project"}, "values": {"filled_shells": {"K 3p": {"electrons_per_atom": 6.0, "centre_eV": -11.26, "lower_mark_eV": -11.3, "upper_mark_eV": -11.2}, "Cl 3p": {"electrons_per_atom": 1.4, "centre_eV": -7.04, "lower_mark_eV": -7.4, "upper_mark_eV": -6.0}, "O 2p": {"electrons_per_atom": 4.7, "centre_eV": -2.62, "lower_mark_eV": -7.2, "upper_mark_eV": -0.2}}, "shares_within_0.3_eV_of_the_valence_band_top_percent": {"O 2p": 99, "the rest": 1}, "shares_within_0.3_eV_of_the_conduction_band_bottom_percent": {"O 2p": 3, "the rest": 97}, "shares_of_the_highest_filled_state_percent": {"O 2p": 100}, "shares_of_the_lowest_empty_state_percent": {"O 2p": 3, "the rest": 97}}, "ground_state": {"method": "r²SCAN", "program": "our DFT code", "energy_above_hull_meV_per_atom": 86, "magnetic_order": "none"}, "notes_on_the_results": {"notes": ["The highest energy at which K 3p holds most of the states is −11.20 eV, and the next band begins 0.80 eV above that.", "The rest of the states lies in shells that aren't named, such as most elements' outer s, or in no orbital, as between the atoms. At the conduction-band bottom it is so large that the named shells are a poor description. Most metals' empty p shells aren't projected on, so their neighbours' counts and shares take in part of that weight.", "The remaining notes are on the crystal's structure and ground state.", "Another structure of this formula, a measured one (COD 9011079) in space group Pnma, lies 58 meV per atom below the crystal."]}, "run_times": {"this_property": ["Our DFT code, r²SCAN single point with density of states (6 atoms, 6×6×6 k-mesh, 13×13×13 k-mesh for the density of states): 11 s on 4 vCPUs (Intel Xeon)."]}}